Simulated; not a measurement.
{"formula": "KNbS2", "space_group": "P6_3/mmc", "property": "point defect", "of": {"defect": "Se on S's site"}, "method": {"name": "HSE06 supercell at one k-point, with the atoms held where r²SCAN left them after a search in PBEsol, and corrected for its size", "program": "VASP 6.6.1, with our DFT code for the band gap and the permittivities, and pydefect 0.10.1 for the correction"}, "notes": ["Charges from +2 to −2 were calculated, in a supercell of 72 atoms whose images lie 10.4 Å apart. There, at one mean-value k-point, away from Γ, VASP relaxed 15 defect structures with PBEsol, and then, with r²SCAN, the best at each charge that the defect held. A relaxation stops, often at its first step in the second functional, once it is predicted to gain under 4 meV more in the first or 8 meV in the second, and that gain is counted. One that runs out of steps may have up to 50 meV left. The size correction (after Kumagai and Oba) uses a static permittivity of 7.4 to 13.8 by axis.", "VASP then ran HSE06 on one of the defect's structures and on the perfect cell, with the atoms held. Those are the states that were stable in r²SCAN or might become so, and the hybrid hasn't tested any other charge. The valence-band top is the perfect cell's highest level, moved by r²SCAN's step from its k-point to the true top, and the gap of 1.3 eV is HSE06's by our DFT code.", "An electron that might trap itself beside it wasn't sought. Only the nearest neighbours are listed, so longer bonds may be left out."], "caution": "Some of these results are doubtful; see the notes after them.", "values": {"host_band_gap_eV": 1.29, "stable_charges": [0], "transition_levels": []}, "structure": {"cell": {"a": 3.463, "c": 15.542}, "sites": [["K", "2a", 0, 0, 0], ["Nb", "2b", 0, 0, 0.25], ["S", "4f", "1/3", "2/3", 0.1512]], "relaxed_in": "r²SCAN", "starting_structure": "a calculated one from the Materials Project"}, "ground_state": {"method": "r²SCAN", "program": "our DFT code", "energy_above_hull_meV_per_atom": 0, "magnetic_order": "none"}, "notes_on_the_results": {"notes": ["The defect is neutral at every Fermi level, with no level found in the gap. No positive state was found to be stable in the gap. No negative state was found to be stable in the gap.", "Counting from the valence-band top, the study from r²SCAN's energies, in the same gap, has no level in the gap.", "At a charge of 0, it has 3 Nb at 2.62 Å, 3 K at 3.09 Å and 1 S at 3.15 Å, where S had 3 Nb at 2.52 Å, 1 S at 3.07 Å and 3 K at 3.09 Å.", "Another form of this crystal is 5 meV per atom lower, so this one may be unstable to a distortion that this supercell can't hold.", "The remaining notes are on the crystal's structure and ground state.", "At its size, the gap in r²SCAN is typically 20 to 40% too narrow, by our tests, and can be under half the real one."], "on_the_method": {"known_error": "This sort of defect wasn't checked systematically, but donors' levels deeper than 0.1 eV were 0.3 eV from measured ones on average, and anion vacancies' 0.5 eV."}}, "run_times": {"this_property": ["Our DFT code, r²SCAN single point (8 atoms, 98 k-points): 5 s on 4 vCPUs (Intel Xeon).", "Our DFT code, HSE06 single point with band energies (8 atoms, 128 k-points, bands at 5 k-points): 59 s on 16 vCPUs (Intel Xeon).", "Our DFT code, r²SCAN single point with band energies (8 atoms, 162 k-points, bands at 4 k-points): 7 s on 4 vCPUs (Intel Xeon).", "Our DFT code, r²SCAN DFPT Γ-point phonons, permittivity and Born charges with their ground state (8 atoms, 162 k-points, further k-points of its own for the field's response): 16 s on 16 vCPUs (AMD EPYC).", "pydefect, finite-size charge corrections, 12 runs: 2 to 3 s each on 4 vCPUs, summing to 30 s.", "Its runs, timed or not, include those on the perfect crystal, and the semilocal search for the defect's structures."]}}